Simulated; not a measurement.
{"formula": "Ca2Co2SiC", "space_group": "Immm", "property": "relaxed structure and formation energy", "method": {"name": "r²SCAN", "program": "dft", "known_error": "On alloys and other crystals with few anions or none in our tests, it missed measured formation enthalpies by 0.05 eV per atom and volumes by 1.5% on average. Its competing phases and elements may have used one too. Put on one zero, their energies agreed within 0.13 meV per atom in nine of ten, but about one magnetic run in fifty ended in another state."}, "notes": ["A learned potential took the relaxation's first steps, and DFT finished it. No distortion of lower symmetry was looked for, except any that an order of spins or orbitals brings, so the crystal may be unstable against one.", "The hull is built from a list of measured and predicted phases of these elements, in the same method. Most of those were relaxed by a learned potential and then loosely by DFT, which in a few left the potential's cell as it was.", "In our tests the cohesive energies of 22 transition metals missed by 0.4 eV per atom on average, and a compound carries its elements' errors in proportion.", "The states at the Fermi level are averaged over about 0.1 eV.", "Our list of phases has no other structure of this formula, so none was compared.", "r²SCAN puts the magnetic metals Cr, Fe and Co too low in energy beside many of their compounds, so one that has been made can seem unstable, most of all where that element is among its competing phases. In our tests, the formation energies of CoSb, Co₂P, Zr₂Co, HfCo₂, FeGe, FeSi and Cr₃Si lay about 0.1 to 0.2 eV per atom above measured ones, but those of Pt's alloys with Cr or Fe (CrPt₃, FePt, FePt₃ and Fe₃Pt) lay about as far below."], "values": {"formation_energy_eV_per_atom": -0.32, "energy_above_hull_meV_per_atom": 10, "cohesive_energy_eV_per_atom": 4.64, "band_gap_eV": 0.0, "states_at_fermi_level_per_eV_per_atom": 0.25, "unenhanced_sommerfeld_coefficient_mJ_per_K2_per_mol_of_atoms": 0.59, "density_g_per_cm3": 3.91, "volume_Å3_per_atom": 16.87, "magnetic_order": "none", "dimensions_of_bonding": 3, "is_polar": false, "nearest_neighbours_Å": {"Co–C": 1.75, "Co–Si": 2.28, "Ca–C": 2.55}, "neighbours": {"Ca": "2 C at 2.55 Å (97° apart), 6 Co (2 at 3.02 and 4 at 3.09 Å), 4 Si (2 at 3.36 and 2 at 3.42 Å) and 1 Ca at 3.36 Å", "Co": "1 C at 1.75 Å, 2 Si at 2.28 Å, 1 Co at 2.47 Å and 6 Ca (2 at 3.02 and 4 at 3.09 Å)", "Si": "4 Co at 2.28 Å and 8 Ca (4 at 3.36 and 4 at 3.42 Å)", "C": "2 Co at 1.75 Å (180° apart) and 4 Ca at 2.55 Å [CCo₂Ca₄ octahedron, angles 83 to 97°]"}, "shortest_distances_of_other_pairs_Å": {"Si–Si": 3.83}, "lowest_mixture_of_other_formulas": [{"formula": "Ca2C3", "space_group": "C2/m", "share_of_atoms": 0.278, "formation_energy_eV_per_atom": -0.28, "structure_is_from": "our own calculations"}, {"formula": "Ca2Si", "space_group": "Pnma", "share_of_atoms": 0.278, "formation_energy_eV_per_atom": -0.544, "structure_is_from": "the Materials Project"}, {"formula": "Co", "share_of_atoms": 0.259}, {"formula": "CaCo2Si2", "space_group": "I4/mmm", "share_of_atoms": 0.185, "formation_energy_eV_per_atom": -0.547, "structure_is_from": "the Materials Project"}], "energy_above_that_mixture_meV_per_atom": 10}, "structure": {"cell": {"a": 3.826, "b": 5.958, "c": 8.878}, "sites": [["Ca", "4i", 0, 0, 0.3107], ["Co", "4g", 0, 0.2071, 0], ["Si", "2b", 0, 0.5, 0.5], ["C", "2d", 0.5, 0, 0.5]], "relaxed_in": "r²SCAN", "before_relaxation": {"source": "a calculated one, made by putting other elements into a structure from the Materials Project or the Crystallography Open Database and relaxing it with the learned potential PET-OMat", "space_group": "Immm", "cell": {"a": 3.831, "b": 6.017, "c": 8.987}, "sites": [["Ca", "4i", 0, 0, 0.3107], ["Co", "4g", 0, 0.2083, 0], ["Si", "2b", 0, 0.5, 0.5], ["C", "2d", 0.5, 0, 0.5]]}}, "notes_on_the_results": {"notes": ["The formation energy is relative to fcc Ca, ferromagnetic fcc Co (lower in r²SCAN than its usual form), diamond Si and graphite.", "No lower state came from starting with parallel or opposed spins.", "Its electrons could fill whole bands, but these overlap the next by at least 1.58 eV."]}, "run_times": {"relaxation_and_ground_state": ["r²SCAN single point, 9 runs: from 7 s (6 atoms, 288 k-points, light settings) to 27 s (12 atoms, 144 k-points, spin-polarised, light settings) on 4 vCPUs (AMD EPYC), summing to 2.1 min.", "r²SCAN single point, 2 runs (12 atoms, spin-polarised, light settings): 10 s (144 k-points) and 11 s (180 k-points) on 16 vCPUs (AMD EPYC).", "r²SCAN relaxation (6 atoms, 576 k-points, 5 steps): 8 s on 16 vCPUs (AMD EPYC).", "r²SCAN single point with band energies (6 atoms, 576 k-points, bands at 356 k-points): 11 s on 16 vCPUs (AMD EPYC).", "Together these used 19 vCPU-minutes."]}}